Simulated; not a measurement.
{"formula": "TlAsO4", "space_group": "Cmcm", "property": "Bader charges", "method": {"name": "r²SCAN, with Bader's analysis of the density", "program": "our DFT code", "known_error": "In our tests on over 100 crystals, our DFT code's and VASP's mean charges of an element differed by 0.01 e in the median, and by about 0.3 e at most, in perchlorates, where our DFT code's match a calculation with all the electrons."}, "notes": ["A Bader charge is not an oxidation state: in a salt it's usually smaller, and in an alloy it also counts how the atoms share the space.", "Our own script averages the atoms' charges, and gives any maximum of the density on a bond between two like atoms of a non-metal or metalloid to those atoms.", "The values leave out spin–orbit coupling.", "The remaining notes are on the crystal's structure and ground state.", "The gap in r²SCAN is typically 20 to 30% too narrow, by our tests."], "values": {"mean_charges_e": {"Tl": 1.79, "As": 2.82, "O": -1.15}, "mean_basin_volumes_Å3": {"Tl": 15.5, "As": 8.0, "O": 15.2}}, "structure": {"cell": {"a": 5.707, "b": 8.176, "c": 7.25}, "sites": [["Tl", "4a", 0, 0, 0], ["As", "4c", 0, 0.359, 0.25], ["O", "8f", 0, 0.2591, 0.0478], ["O", "8g", 0.2454, 0.4792, 0.25]], "relaxed_in": "r²SCAN", "starting_structure": "a calculated one from the Open Quantum Materials Database"}, "ground_state": {"method": "r²SCAN", "program": "our DFT code", "energy_above_hull_meV_per_atom": 0, "magnetic_order": "none"}, "run_times": {"this_property": ["Our DFT code, r²SCAN single point with Bader charges (12 atoms, 240 k-points): 26 s on 4 vCPUs (Intel Xeon)."]}}